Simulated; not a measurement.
{"step": "CCHCH(C)O* → CCHCHO* + C*", "face": "Ir(111)", "about": "Part of a network of reactions for the thermal atomic layer deposition of Ir on itself. The slab was cut from the crystal at rev-vdW-DF2's lattice (a = 3.859 Å), and is 11.1 Å thick, with its lowest 67% of atoms held. In rev-vdW-DF2's tests of this slab with Cl, CO and an adatom, a finer k-mesh than the energies' moved an energy of adsorption by up to 0.02 eV (1.0%), a wider cell (where the site was the same) by 0.05 eV (2.3%), and more held layers by 0.06 eV (2.9%), where the percentages are of those energies' mean size.", "method": "Plane-wave PAW DFT in our DFT code. rev-vdW-DF2 made the structures and vibrations, from starts that learned potentials proposed, and r²SCAN+rVV10, optB88-vdW and RPBE are single points on those structures. optB88-vdW is close kin to rev-vdW-DF2, so their agreement shows little, and RPBE has no dispersion, so it binds large fragments too weakly. A star marks what is adsorbed. Each fragment is alone in its cell on a clean face, where a film that grows is crowded and rough. Energies are electronic, with no zero-point energy unless they say so. The slab is Ir96, with its lowest 64 atoms held, in a cell of 1.03 nm² by 27.5 Å, with a dipole correction. Its k-mesh is 2×2 shifted for structures and 3×3 shifted for energies, which are extrapolated from a Gaussian smearing of 0.2 eV. Each energy had a search for lower electronic states. rev-vdW-DF2's also tested for a magnet, and the other methods have spin only where it found one. Wavenumbers are with the slab held still, so by the reduced mass the stretch of a bond to one of its atoms is too low, by up to about half where that atom is much the lighter. Reactants and products are each at their lowest found, and apart, from runs that aren't among those timed here. Atoms count as bonded within 1.22 times the sum of their covalent radii plus 0.1 Å, and hollows of different stacking aren't told apart.", "search": "The learned potential PET-MAD began 18 scans and 40 guesses with the bonds half made, and refined the lowest, which it also tried at 24 other places. Another learned potential climbed from 32 copies of the lowest tops. DFT tried 2 of the lowest paths, and a lower one may exist. Moves between sites and conformers are taken to be faster than the step. One calculator jumped between all these structures, which is the likely cause of any warning on its trajectory's energy.", "known_errors": ["Against 15 barriers of small molecules on Ru, Rh, Ir and NiAl, derived from measurements (three are those of functionals that match molecular beams, one of them RPBE), the mean absolute error was 0.41 eV (46% of the mean size) in rev-vdW-DF2, 0.50 (55%) in r²SCAN+rVV10, 0.35 (39%) in optB88-vdW and 0.16 (18%) in RPBE. On average rev-vdW-DF2 put the 7 from the gas 0.56 eV (77%) too low, the 5 splittings on the surface 0.29 eV (31%) too low and the 3 recombinations 0.28 eV (22%) too high. In rev-vdW-DF2, 29 differences between them of over 0.2 eV (0.87 on average) were 58% off, and 86% had the right sign. So rev-vdW-DF2 missed our pass mark (0.2 eV and 25%, with differences under 50% off and 85% right in sign). RPBE met it. Trends between faces are barely tested. No measured case had a halogen, a precursor or a large ligand, or was on Mo or a silicide.", "A random 162 steps were searched again on PET-MAD alone, about three times as hard and from another seed. In rev-vdW-DF2 its top was over 0.1 eV lower (about 14% of a typical barrier) in 24, and that much higher in 11. Only 10 of the lower ones were converged saddles that lead to the products, and those were at most 0.5 eV lower.", "As a test of the program alone, VASP made r²SCAN+rVV10 single points on the same structures for 1099 steps of smaller fragments without spin. Its barriers differed from our DFT code's by a mean 0.004 eV (0.6% of their mean size), and by at most 0.03."], "outcome": "The top is a saddle that was converged on DFT's forces, with a negative curvature along its mode. DFT relaxations from its two sides gave the structures before and after it. Those could stop at 0.05 eV/Å, so either may be a shelf and no true minimum.", "top_above_the_reactants_eV": {"rev-vdW-DF2": 0.55, "r²SCAN+rVV10": 0.57, "optB88-vdW": 0.51, "RPBE": 0.55, "range": "0.06 eV, 11% of their mean size (0.06 eV without RPBE)"}, "reaction_energy_eV": {"rev-vdW-DF2": -0.81, "r²SCAN+rVV10": -0.94, "optB88-vdW": -0.86, "RPBE": -0.85, "range": "0.13 eV, 15% of their mean size (0.13 eV without RPBE)", "signs": "agree"}, "rates": {"about": "By transition-state theory, at kT/h over the highest in free energy of the top and the two sides, with no tunnelling, diffusion or count of equivalent paths. Where two fragments meet, a constant is per site, and is to be multiplied by both coverages. The adsorbate's atoms vibrate harmonically on a rigid slab, with imaginary modes and those under 50 cm⁻¹ raised to that, which understates the entropy of what is loosely bound.", "°C": [200, 300, 400], "forward": {"rev-vdW-DF2_zero_point_change_to_the_top_eV": -0.05, "rev-vdW-DF2_prefactor_over_the_top_at_300_°C_per_s": "9.9e+12", "log10_rate_constant_per_s": {"rev-vdW-DF2": [7.6, 8.6, 9.3], "r²SCAN+rVV10": [7.4, 8.4, 9.2], "optB88-vdW": [8.0, 8.9, 9.6], "RPBE": [7.6, 8.6, 9.3], "range": [0.6, 0.5, 0.4], "range_without_RPBE": [0.6, 0.5, 0.4]}}, "backward": {"rev-vdW-DF2_zero_point_change_to_the_top_eV": -0.03, "rev-vdW-DF2_prefactor_over_the_top_at_300_°C_per_s": "3.0e+12", "log10_rate_constant_per_s": {"rev-vdW-DF2": [-1.7, 0.8, 2.5], "r²SCAN+rVV10": [-3.3, -0.5, 1.4], "optB88-vdW": [-1.8, 0.7, 2.4], "RPBE": [-2.2, 0.4, 2.2], "range": [1.6, 1.3, 1.1], "range_without_RPBE": [1.6, 1.3, 1.1]}}}, "in_rev-vdW-DF2": {"apart": {"CCHCH(C)O*": "C to 3 Ir (×2); C to 1 Ir; O to 1 Ir", "C*": "C to 3 Ir", "CCHCHO*": "C to 3 Ir; C to 1 Ir; O to 1 Ir"}, "along_the_path": {"before": {"eV_against_the_top_on_the_structures_mesh": -0.11, "parting_C4–C6_Å": 1.6, "bonded": "C to 3 Ir (×2); C to 1 Ir; O to 1 Ir"}, "top": {"eV_against_the_top_on_the_structures_mesh": 0.0, "parting_C4–C6_Å": 1.92, "bonded": "C to 3 Ir (×2); C to 1 Ir; O to 1 Ir"}, "after": {"eV_against_the_top_on_the_structures_mesh": -0.75, "parting_C4–C6_Å": 3.13, "bonded": "C to 3 Ir (×2); C to 1 Ir; O to 1 Ir"}}, "at_the_top": {"bonds_to_the_slab_Å": {"C1–Ir(s)": [1.97, 2.03, 2.18], "C2–Ir(s)": [2.2], "C6–Ir(s)": [1.94, 2.04, 2.11], "O7–Ir(s)": [2.07]}, "own_bonds_Å": {"C1–C2": 1.42, "C2–H3": 1.1, "C2–C4": 1.5, "C4–H5": 1.1, "C4–C6": 1.92, "C4–O7": 1.32}, "bader_charge_e": -0.96, "bader_charges_e": {"C1": -0.35, "C2": -0.06, "H3": 0.08, "C4": 0.73, "H5": 0.07, "C6": -0.43, "O7": -1.01}, "work_function_eV": {"clean": 5.75, "with_it": 5.25}, "d_band_centre_of_the_bonded_atoms_when_clean_eV": -2.13, "largest_move_of_a_slab_atom_Å": 0.16, "wavenumbers_cm-1": "368i 208 239 325 363 428 454 471 505 541 606 738 884 888 939 1166 1217 1278 1340 2963 3027", "structure_Å": "C1 0.00 0.00 1.36; C2 0.13 -1.17 2.15; H3 1.09 -1.35 2.66; C4 -0.94 -2.16 2.51; H5 -0.86 -2.62 3.51; C6 -0.11 -3.39 1.28; O7 -2.19 -1.99 2.12; Ir(s) 0.14 -1.71 0.02; Ir(s) -1.34 0.72 0.10; Ir(s) 1.44 0.69 0.12; Ir(s) 1.43 -4.10 0.15; Ir(s) -1.37 -4.14 0.02; Ir(s) -2.67 -1.71 0.12"}}, "run_times": ["a search for a fragment's poses with the learned potential PET-MAD (103 atoms): 485 s on 16 vCPUs (AMD EPYC).", "a search for a step's saddles with the learned potential PET-MAD (103 atoms): 860 s on 16 vCPUs (AMD EPYC).", "rev-vdW-DF2 search for a saddle and its ends in our DFT code, with the learned potential PET-MAD choosing the steps (103 atoms): 669 s on 16 vCPUs (AMD EPYC).", "rev-vdW-DF2 relaxation of a slab in our DFT code (96 atoms): 58 s on 16 vCPUs (AMD EPYC).", "rev-vdW-DF2 single point on a slab in our DFT code, with a search for lower electronic states, 3 runs (96 to 103 atoms): 30 to 1,516 s each on 16 vCPUs (AMD EPYC, Intel Xeon).", "r²SCAN+rVV10 single point on a slab in our DFT code, with a search for lower electronic states, 2 runs (96 to 103 atoms): 206 to 259 s each on 16 vCPUs (AMD EPYC).", "optB88-vdW single point on a slab in our DFT code, with a search for lower electronic states, 2 runs (96 to 103 atoms): 52 to 179 s each on 16 vCPUs (AMD EPYC, Intel Xeon).", "RPBE single point on a slab in our DFT code, with a search for lower electronic states, 2 runs (96 to 103 atoms): 39 to 187 s each on 16 vCPUs (AMD EPYC).", "searches for saddles and their ends with a learned potential, and not DFT (103 atoms): 23 s on one shared H100.", "rev-vdW-DF2 force constants of an adsorbate by finite differences in our DFT code, 2 runs (103 atoms): 423 to 667 s each on 16 vCPUs (AMD EPYC)."]}